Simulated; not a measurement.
{"formula": "La3BiS6", "space_group": "Cmc2_1", "property": "Bader charges", "method": {"name": "r²SCAN+rVV10, with Bader's analysis of the density", "program": "our DFT code", "known_error": "In our tests on over 100 crystals, our DFT code's and VASP's mean charges of an element differed by 0.01 e in the median, and by about 0.3 e at most, in perchlorates, where our DFT code's match a calculation with all the electrons."}, "notes": ["Sites are numbered by element in the order of the structure's list, and are given only where an element's atoms differ by 0.05 e or more.", "A Bader charge is not an oxidation state: in a salt it's usually smaller, and in an alloy it also counts how the atoms share the space.", "Our own script averages the atoms' charges, and gives any maximum of the density on a bond between two like atoms of a non-metal or metalloid to those atoms.", "The values leave out spin–orbit coupling.", "The remaining notes are on the crystal's structure and ground state.", "Without spin–orbit coupling, the gap in r²SCAN+rVV10 of a compound of Pb, Bi or Po can be far wider than the real one, as it is in PbTe and Bi₂Te₃.", "With spin–orbit coupling a gap in r²SCAN+rVV10 is usually too narrow, so it needn't be nearer the real one than the gap without."], "values": {"mean_charges_e": {"La": 1.94, "Bi": 1.29, "S": -1.19}, "charges_of_unlike_sites_e": {"S1": -1.15, "S2": -1.22, "S3": -1.11, "S4": -1.27}, "mean_basin_volumes_Å3": {"La": 21.3, "Bi": 25.8, "S": 30.5}}, "structure": {"cell": {"a": 11.086, "b": 13.918, "c": 7.073}, "sites": [["La", "4a", 0, 0.0988, 0], ["La", "8b", 0.1869, 0.3978, 0.0855], ["Bi", "4a", 0, 0.3251, 0.6048], ["S", "4a", 0, 0.2694, 0.2336], ["S", "4a", 0, 0.4898, 0.8444], ["S", "8b", 0.1662, 0.2376, 0.798], ["S", "8b", 0.164, 0.0259, 0.2904]], "relaxed_in": "r²SCAN+rVV10", "starting_structure": "a guess, made by putting other elements into a known structure and scaling its cell"}, "ground_state": {"method": "r²SCAN+rVV10", "program": "our DFT code", "energy_above_hull_meV_per_atom": 52, "magnetic_order": "none"}, "run_times": {"this_property": ["Our DFT code, r²SCAN+rVV10 single point with Bader charges (20 atoms, 90 k-points): 33 s on 16 vCPUs (AMD EPYC)."]}}